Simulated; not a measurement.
{"formula": "SrIrGa4", "space_group": "Pmma", "property": "optical response and colour of a metal", "method": {"name": "r²SCAN", "program": "dft", "known_error": "In our tests on 21 metals, its reflectance near 633 nm missed the measured one by 4 percentage points in the median, but by 19 to 28 in copper, TiN and AuAl₂, and in an earlier test by 38 in VN."}, "notes": ["The spectrum is that of independent particles, without local fields or spin–orbit coupling. The free electrons' damping isn't calculated, but taken as 0.1 eV. The transitions between bands are smeared by 0.1 eV, and their lifetimes, which would smooth peaks and dips, are left out.", "A reflectance is a flat surface's at normal incidence, and the colour is that of its mirror reflection in daylight. They and ε are means over polarisations. The film is free-standing and has that mean ε, and the sunlight is AM1.5G. The sphere is far smaller than the wavelength, and a value for a range is a mean over photon energy.", "The lowest plasmon is taken as the first energy at which ε₁ rises through zero with an ε₂ under 2, or under 5 if that zero is sharp. The strongest peak of energy loss can lie far higher. Over 8 eV ε₁ often grazes zero, so the plasmon can be many eV wide, and another zero could have counted. Its energy hasn't been tested against measurement."], "structure": {"cell": {"a": 7.876, "b": 4.094, "c": 7.253}, "sites": [["Sr", "2e", 0.25, 0, 0.3839], ["Ir", "2e", 0.25, 0, 0.8163], ["Ga", "2a", 0, 0, 0], ["Ga", "2f", 0.25, 0.5, 0.0552], ["Ga", "4j", 0.0672, 0.5, 0.7018]], "relaxed_in": "r²SCAN", "starting_structure": "a calculated one, made by putting other elements into a structure from the Materials Project or the Crystallography Open Database and relaxing it with the learned potential PET-OMat"}, "values": {"unscreened_plasma_energy_of_free_electrons_eV": 3.83, "least_unscreened_plasma_energy_over_polarisations_eV": 3.16, "polarisation_of_plasmon_and_onset": "along b", "lowest_plasmon_eV": 14.04, "interband_onset_eV": null, "reflectance_percent": {"450 nm": 58, "550 nm": 57, "633 nm": 55, "650 nm": 55}, "permittivity_at_633_nm": {"ε1": 7.9, "ε2": 29}, "interband_ε2": {"0.5 eV": 23, "0.75 eV": 13, "1 eV": 16, "1.25 eV": 16, "1.5 eV": 19, "2 eV": 28, "3 eV": 14, "5 eV": 8.0}, "colour_CIELAB": {"L*": 80, "a*": -2, "b*": -1, "C*": 2}, "sunlight_absorbed_by_an_opaque_piece_percent": 46, "daylight_through_a_10_nm_film_percent": 16, "width_of_hyperbolic_range_eV": 0.0, "absorption_of_a_small_sphere_in_water_um2_per_um3": {"400 to 700 nm": 12, "700 to 1350 nm": 4.5}, "mean_interband_ε2_from_800_to_2500_nm": 16}, "ground_state": {"method": "r²SCAN", "program": "dft", "energy_above_hull_meV_per_atom": 37, "magnetic_order": "none"}, "notes_on_the_results": {"notes": ["The free electrons' plasma energy is 3.83 eV (3.7 along a, 4.5 along b and 3.2 along c). The plasmon is given for light polarised along b, where the crystal conducts best. That polarisation's ε₁ first rises through zero at 1.12 eV, but with an ε₂ of 15 that is too damped to count as a plasmon. The lowest zero that is sharp, or has little loss, is the plasmon at 14.04 eV.", "Up to 8 eV, the mean ε₂ of the transitions between bands has a local peak of 30 at 1.9 eV. For light polarised along b, the ε₂ of the transitions between bands is already over 1 at 0.3 eV, the lowest energy that is looked at, so no onset is given. A clear window, in which it stays under 1 just above the plasmon, is looked for only where the plasmon lies under 5 eV.", "At 633 nm, by axis, ε is 7.4 + 31i along a, 7.1 + 16i along b and 9.2 + 41i along c. Depending on the polarisation, it reflects 58% along a, 45% along b and 62% along c, a contrast of 16 points by the unrounded values.", "The absorption of a small sphere of it in water has no strong, clear peak between 0.5 and 5 eV, but rises to 60 μm² per μm³ by 5 eV. The sphere's plasmon needs ε₁ near −3.5 and a small ε₂.", "From 2.12 eV to 2.83 eV, ε₁ is negative for one polarisation and positive for another, and that is the widest of several such stretches. But to count as hyperbolic it has to be larger in size than ε₂ in both, and no such range is 0.05 eV wide. Within that stretch it comes nearest at 2.48 eV, where ε is −4.8 + 30i along a, 5.6 + 19i along b and −9.1 + 23i along c."]}, "run_times": {"this_property": ["r²SCAN single point with independent-particle optics (12 atoms, 270 k-points, 135-point k-mesh for the optics, 168 bands, k·p interpolation between the k-points): 2.2 min on 4 vCPUs (AMD EPYC)."]}}